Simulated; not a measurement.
{"title": "Selective deposition: a molecule's loss from a full layer of BuSH [butanethiol] on Cu₂O(100) with 5.6 bridging OH per nm² (a model of copper's native oxide), by H₂ [hydrogen]", "notation": "A star marks what is bound to the surface. Where an atom or a bond is called the face's, it may be the layer's.", "scope": "Only a few sorts of loss were searched, and “the by-product” is whatever leaves the layer. No other isomer of what leaves was searched.", "series": [{"series": "Selective deposition: a molecule's loss from a layer of BuSH [butanethiol] on each surface, by H₂ [hydrogen]", "what_changes": "the surface"}, {"series": "Selective deposition: a molecule's loss from a layer of each inhibitor on Cu₂O(100) with 5.6 bridging OH per nm² (a model of copper's native oxide), by H₂ [hydrogen]", "what_changes": "the inhibitor"}, {"series": "Selective deposition: a molecule's loss from a layer of BuSH [butanethiol] on Cu₂O(100) with 5.6 bridging OH per nm² (a model of copper's native oxide), by each co-reactant", "what_changes": "the co-reactant"}], "method": {"slab": "The slab was cut from the bulk crystal, with 4 planes of Cu, and an H on each outer O of both sides, so that every Cu is Cu(I) with two bonds. The whole slab was relaxed, and its lower half then held. Three anneals of 1.5 ps from 550 K in r²SCAN+rVV10 found no lower form. It carries a layer of C₄H₉S from BuSH, held by S–Cu bonds, in place of some of the face's OH (BuSH + OH* → C₄H₉S* + H₂O), with 8 in the cell, or 5.6 per nm². Learned potentials proposed that packing, and it's full by our own criterion. For each sort of loss up to three molecules were tried, from the half that the potential finds better held (or the nearest pairs, for a disulfide), and the easiest is given. A weaker one may go sooner, and the last ones later. For this record DFT relaxed all but the 56 held atoms of the slab's 216 (Cu₆₄C₃₂H₈₀S₈O₃₂), in a periodic cell of 11.96 by 11.96 Å at 90° (1.43 nm²) that is 30 Å high.", "dft": "Plane-wave PAW DFT, with a cutoff of 540 eV (around which the plane waves fade out), the Γ point alone, Gaussian smearing of 0.01 eV and a dipole correction. Each gas is one molecule in a box, at the same cutoff. Structures were converged on r²SCAN+rVV10's own forces, to 0.03 eV/Å unless a doubt says otherwise, by our optimiser, in which a learned potential only chooses the next point. Each energy is then a single point with a search for lower electronic states, magnetic ones included. The values in HSE06-D3(BJ), optB88-vdW, rev-vdW-DF2 and ωB97M-V are such single points on r²SCAN+rVV10's structures, and not those methods' own minima or saddles.", "search_for_poses": "The bound state is the lowest unreacted one that the searches for reactions met, so only places near the reacting sites were tried.", "search_for_reactions": "The sorts of reaction were chosen by rule, from the molecule's groups and the face's sites. Each was searched with the potential PET-MAD (PET-MAD-S 1.6, learned from r²SCAN without spin), with D3(BJ) added, from many docked starts at a few sites of each kind, by climbing from half-made bonds and by driving them. DFT followed the likeliest paths of the likeliest sorts, going by their tops and by how firmly their products are held. A product is its own path's, and a lower one may lie at another site. A saddle has a negative curvature in DFT, and was followed down on both sides. No barrier was searched for between the gas, the bound state and a path's own start. A lower path, or another reaction altogether, may exist.", "warnings": "The optimiser's points go through the program's interface for dynamics, which can warn of a trajectory's energy whenever the search jumps to an unrelated structure. A real change of electronic state at a given structure shows against its single point, and is then listed as a doubt.", "states": "All of these are r²SCAN+rVV10's, unless a key names another method. An atom's number is its place in the cell, and a bonded neighbour is any atom within about 1.3 times the sum of the covalent radii, which at a saddle can be a mere contact. Energies count from the surface before the step, with any arriving gas far away. An imaginary wavenumber is from DFT's curvature along a direction that the optimiser's model gave, so its size is a lower limit. A slab's gap and edges are those of the whole thin slab at its k-points, surface states and underside included, so they aren't the material's own. Where a molecule has no bound empty level, its LUMO is a state of its box. The dipole is the whole cell's, and is positive where its positive end is on top. Lists of vibrations hold the other atoms still, and so can give a smaller imaginary one. Positions are those of the molecule and the atoms that hold it, with the vacuum along +z."}, "known_errors": ["This method's transition states missed our check against measurements: r²SCAN+rVV10 put 18 of 19, mostly of small molecules on silicon and metals, lower against the gas than experiments do, and was off by 0.38 eV on average (76% of their mean size, or 3.7 decades in a rate at 250 °C), and rev-vdW-DF2 by 0.30 eV (59%). A second check judged r²SCAN+rVV10's mean errors by pass marks that we fixed beforehand. Its measurements are mostly of small molecules, and its desorptions mostly of weakly bound ones, near 200 K. The 55 free-energy barriers to desorption from metals were 22% off, mostly too high, which passes, but is no better than guessing one value for all (rev-vdW-DF2 was 30% off, mostly too low, and misses). Without Au and Ag r²SCAN+rVV10's error is 32%, which would miss. The 31 on bare oxides and graphite were 18% off, which passes (rev-vdW-DF2 was 29% off, and misses). The 20 prefactors of desorption were 1.5 decades off, mostly too high, which only just passes, but is no better than guessing one value for all. The 16 free-energy barriers to a first reaction on metals were 26% off, mostly too low, which misses (rev-vdW-DF2 was 26% off, mostly too low, and misses). The 14 free-energy barriers to a layer's decomposition on metals were 51% off, mostly too high, which misses, and is no better than guessing one value for all (rev-vdW-DF2 was 50% off, and misses). The worst was four times too high, in a perfect layer that left its fragments no free site, and 3 more layers gave no value. The 10 chances that a precursor reacts at a collision were 4.2 decades off, too high in 8, which misses, and is no better than guessing one value for all (rev-vdW-DF2 was 4.0 decades off, too high in 8, and misses). About half of those references are our estimates from the dose that saturates a face, whereas the calculation is for its best site. The 12 chances that H₂ or CH₄ reacts at a collision with a metal were 1.6 decades off, too high in 12, which passes (rev-vdW-DF2 was 1.0 decades off, too high in 10, and passes). The 43 full layers' densities were 27% off, which misses. On metals the outcome was right for 42 of 43 molecules that react on heating, and 18 of 27 that leave whole, which misses. Another 5 of its slowest cases hadn't ended. No rate was checked for a precursor of Mo, Ru or Hf, on a native oxide, or for any precursor on a layer.", "Outside the rates, energies are electronic ones, extrapolated to no smearing, with no zero-point, thermal or entropy terms and no spin–orbit coupling. They hold for this slab and coverage, and the slab's size wasn't varied for this case.", "The layer is one small, perfect patch, and its neighbours' rearranging adds noise to every energy. A molecule beside a gap, a step or an earlier loss may go much sooner. One that has made further bonds to the face or to its neighbours, which this layer leaves out, may go much later.", "These are calculated steps on ideal slabs, and no forecast of whether or where a film grows, even where the methods agree. A rule that we built on such steps called 22 of 50 published cases of selective deposition rightly (44%), where always saying “no selectivity” gets 25."], "doubts": ["A real native oxide is disordered, can have Cu(II) at its top, and has the metal beneath it. This slab has none of those, and no Cu that lacks a bond."], "reactions": [{"sort": "the group's replacement by the co-reactant", "equation": "C₄H₉S* + H₂ → BuSH + H*", "reacting_bonds": {"where_the_path's_search_began": "at a Cu atom bonded to one O and one S, for the first molecule that was tried", "bonds_to_form": ["H218–S137", "H217–Cu85"], "bonds_to_break": ["H217–H218"], "bonds_free_to_break_or_stay": ["S137–Cu85", "S137–Cu93"]}, "outcome": "One saddle was found on the path.", "doubts": ["Some of these results are doubtful; see the notes after them."], "values": [{"quantity": "energy of the highest saddle, from the reactants apart", "eV": {"r²SCAN+rVV10": 1.68, "HSE06-D3(BJ)": 1.84, "optB88-vdW": 1.8, "rev-vdW-DF2": 1.73, "ωB97M-V": 2.12}, "agreement": "The slab's 5 methods with dispersion agree on the sign, and span 0.44 eV, or 26% of r²SCAN+rVV10's value."}, {"quantity": "largest rise to a saddle on the path itself", "definition": "The energy of the saddle less that of the path's start. That minimum lies above the reactants apart, so the rise from the gas is larger.", "eV": {"r²SCAN+rVV10": 1.25, "HSE06-D3(BJ)": 1.39, "optB88-vdW": 1.29, "rev-vdW-DF2": 1.23, "ωB97M-V": 1.61}, "agreement": "The slab's 5 methods with dispersion span 0.38 eV, or 30% of r²SCAN+rVV10's value."}, {"quantity": "reaction energy with all the products on the surface, from the reactants apart", "eV": {"r²SCAN+rVV10": 1.14, "HSE06-D3(BJ)": 1.29, "optB88-vdW": 1.24, "rev-vdW-DF2": 1.21, "ωB97M-V": 1.41}, "agreement": "The slab's 5 methods with dispersion agree on the sign, and span 0.27 eV, or 24% of r²SCAN+rVV10's value."}, {"quantity": "reaction energy with the by-product in the gas, from the reactants apart", "eV": {"r²SCAN+rVV10": 1.47, "HSE06-D3(BJ)": 1.57, "optB88-vdW": 1.64, "rev-vdW-DF2": 1.38, "ωB97M-V": 1.73}, "agreement": "The slab's 5 methods with dispersion agree on the sign, and span 0.35 eV, or 24% of r²SCAN+rVV10's value."}, {"quantity": "desorption energy of the by-product, which includes the surface's relaxation afterwards, with no barrier searched for", "eV": {"r²SCAN+rVV10": 0.32, "HSE06-D3(BJ)": 0.28, "optB88-vdW": 0.4, "rev-vdW-DF2": 0.17, "ωB97M-V": 0.32}, "agreement": "The slab's 5 methods with dispersion agree on the sign, and span 0.23 eV, or 72% of r²SCAN+rVV10's value."}], "states": [{"state": "the path's start", "is": "a minimum", "energy_eV": 0.43, "lengths_Å": {"H218–S137": 3.39, "H217–Cu85": 4.08, "H217–H218": 0.75, "S137–Cu85": 2.12, "S137–Cu93": 2.15}, "bonded_neighbours_Å": {"Cu85": "O78 1.85, S137 2.12, Cu61 2.76, Cu93 2.77, Cu70 2.78, Cu94 2.78", "Cu93": "O80 1.88, S137 2.15, Cu85 2.77", "S137": "C136 1.84, Cu85 2.12, Cu93 2.15", "H217": "H218 0.75", "H218": "H217 0.75"}, "bader_charges_e": {"Cu85": 0.47, "Cu93": 0.49, "S137": -0.41, "H217": -0.02, "H218": -0.01, "sum over the atoms from the gas": -0.03}, "gap_eV": {"r²SCAN+rVV10": 1.23, "HSE06-D3(BJ)": 2.43}, "dipole_e_Å": 0.51}, {"state": "the saddle", "is": "a saddle", "energy_eV": 1.68, "lengths_Å": {"H218–S137": 1.59, "H217–Cu85": 1.48, "H217–H218": 1.23, "S137–Cu85": 3.33, "S137–Cu93": 2.16}, "angles_deg": {"H217–H218–S137": 143, "Cu85–S137–H218": 10, "Cu93–S137–H218": 74, "H218–H217–Cu85": 82, "S137–Cu85–H217": 52}, "imaginary_wavenumber_per_cm": 499, "bonded_neighbours_Å": {"Cu85": "H217 1.48, H218 1.78, O78 1.85, Cu69 2.65, Cu90 2.66, Cu61 2.82", "Cu93": "O80 1.85, S137 2.16, Cu88 2.63, Cu87 2.69, Cu72 2.79", "S137": "H218 1.59, C136 1.83, Cu93 2.16", "H217": "Cu85 1.48", "H218": "S137 1.59, Cu85 1.78"}, "bader_charges_e": {"Cu85": 0.41, "Cu93": 0.52, "S137": -0.31, "H217": -0.26, "H218": 0.15}, "gap_eV": {"r²SCAN+rVV10": 1.22, "HSE06-D3(BJ)": 2.4}, "dipole_e_Å": 0.52}, {"state": "the path's end", "is": "a minimum", "energy_eV": 1.14, "lengths_Å": {"H218–S137": 1.37, "H217–Cu85": 1.55, "H217–H218": 2.18, "S137–Cu85": 3.36, "S137–Cu93": 3.5}, "bonded_neighbours_Å": {"Cu85": "H217 1.55, O78 1.87, Cu93 2.39, Cu69 2.61, Cu90 2.68, Cu61 2.69, Cu58 2.72", "Cu93": "H217 1.55, O80 1.87, Cu85 2.39, Cu69 2.65, Cu84 2.68, Cu61 2.73, Cu60 2.75", "S137": "H218 1.37, C136 1.82", "H217": "Cu85 1.55, Cu93 1.55", "H218": "S137 1.37"}, "bader_charges_e": {"Cu85": 0.43, "Cu93": 0.45, "S137": -0.09, "H217": -0.28, "H218": 0.0}, "gap_eV": {"r²SCAN+rVV10": 1.24, "HSE06-D3(BJ)": 2.46}, "dipole_e_Å": 0.5, "other_bonds_since_the_reactants": "Cu93–H217 formed"}, {"state": "the surface after the step", "is": "a minimum", "lengths_Å": {"H217–Cu85": 1.57}, "bonded_neighbours_Å": {"Cu85": "H217 1.57, O78 1.88, Cu93 2.37, Cu69 2.68, Cu61 2.72, Cu90 2.77", "Cu93": "H217 1.56, O80 1.87, Cu85 2.37, Cu69 2.70, Cu61 2.72, Cu84 2.78", "H217": "Cu93 1.56, Cu85 1.57"}, "bader_charges_e": {"Cu85": 0.43, "Cu93": 0.43, "H217": -0.29}, "gap_eV": {"r²SCAN+rVV10": 1.24, "HSE06-D3(BJ)": 2.45}, "band_edges_from_the_vacuum_eV": {"r²SCAN+rVV10": {"highest_filled": -3.73, "lowest_empty": -2.49}, "HSE06-D3(BJ)": {"highest_filled": -4.48, "lowest_empty": -2.02}}, "dipole_e_Å": 0.36, "other_bonds_since_the_reactants": "Cu85–Cu93 and Cu93–H217 formed"}, {"state": "the leaving gas", "is": "a molecule of C₄H₁₀S", "lengths_Å": {"H218–S137": 1.34}, "bonded_neighbours_Å": {"S137": "H218 1.34, C136 1.82", "H218": "S137 1.34"}, "bader_charges_e": {"S137": 0.0, "H218": -0.06}, "homo_lumo_gap_eV": {"r²SCAN+rVV10": 5.38, "HSE06-D3(BJ)": 5.78}}], "vibrations_at_its_top": {"method": "r²SCAN+rVV10, harmonic, with imaginary wavenumbers written as negative", "moving_atoms": "C4H11S", "zero_point_energy_less_the_reactants_eV": 0.03, "wavenumbers_per_cm": [3083, 3078, 3073, 3046, 3025, 3015, 3008, 3003, 2991, 1905, 1493, 1486, 1477, 1461, 1438, 1394, 1375, 1326, 1320, 1298, 1238, 1223, 1126, 1081, 1074, 1042, 1003, 929, 916, 896, 798, 774, 735, 716, 417, 398, 347, 285, 262, 213, 198, 153, 145, 124, 84, 68, 62, -506]}, "positions_Å": {"the saddle": "Cu61 10.51 5.96 11.85; Cu69 7.40 5.95 11.73; Cu72 10.49 2.98 11.88; O78 9.02 9.26 12.87; O80 9.00 2.96 12.94; Cu85 8.73 7.52 13.39; Cu87 9.14 1.40 13.96; Cu88 12.24 4.28 13.98; Cu90 6.11 7.51 13.81; Cu93 9.64 4.02 14.32; C133 7.85 4.12 20.27; C134 7.71 5.02 19.05; C135 8.80 4.79 18.02; C136 8.71 5.76 16.86; S137 10.14 5.60 15.72; H138 7.86 3.06 19.98; H139 8.79 4.32 20.79; H140 7.03 4.27 20.98; H141 7.73 6.07 19.37; H142 6.73 4.86 18.58; H143 9.78 4.89 18.50; H144 8.74 3.77 17.63; H145 8.73 6.80 17.21; H146 7.79 5.62 16.28; H217 8.39 6.12 13.76; H218 9.31 6.29 14.55", "the surface after the step": "Cu61 10.43 5.97 11.80; Cu69 7.39 5.97 11.83; O78 9.00 8.89 12.99; O80 9.01 3.07 13.00; Cu84 6.17 4.42 13.94; Cu85 8.90 7.16 13.70; Cu90 6.16 7.51 13.91; Cu93 8.92 4.79 13.73; H217 8.96 5.98 14.74"}, "notes_on_the_results": {"doubts": ["The path's start lies 0.43 eV above the reactants apart. No path up to it was converged, so a higher saddle may lie there."]}}], "rates": {"about": "Rates are by transition-state theory, from each named method's energies on r²SCAN+rVV10's structures, with a value for each temperature. The spread is the range of the methods' logarithms. rev-vdW-DF2 and optB88-vdW are close kin, so their agreement shows little. Gases are ideal, with their translation, rigid rotation, symmetry number and spin. Calculated vibrations are r²SCAN+rVV10's harmonic ones, of the whole molecule and of the surface's light atoms that it engages. A small imaginary one counts as real, and any under 50 cm⁻¹ is raised to that. Every site is taken to cover 0.2 nm², to match the calculated one, to ignore its neighbours and to trap each molecule that strikes it while it's empty. Desorption follows from that by detailed balance. “At once” marks a constant over kT/h, about 10¹³ s⁻¹, where this theory fails and no spread is given. A reaction's rate is how fast an unreacted site is converted for good, if that were its only reaction. A layer's group that leaves as a molecule counts as lost only once it's in the gas. The rate includes the wait for a molecule, so it can't exceed the collisions, and methods that all reach that limit may still differ on the barrier. Tunnelling, other conformers and a weakly bound molecule's free gliding are left out, so the spread isn't the whole error. These are single steps on an ideal face, and not rates of growth.", "celsius": [150, 250, 350, 450], "gas_pressure_Pa": 10, "log10_collisions_with_a_site_per_second": [5.3, 5.2, 5.2, 5.1], "reactions": [{"equation": "C₄H₉S* + H₂ → BuSH + H*", "vibrations": "calculated", "log10_reverse_rate_constant_per_second": {"r²SCAN+rVV10": [6.6, 7.7, 8.4, 8.9], "rev-vdW-DF2": [6.8, 7.8, 8.5, 9.0], "optB88-vdW": [6.4, 7.5, 8.2, 8.7], "HSE06-D3(BJ)": [6.4, 7.5, 8.2, 8.7], "ωB97M-V": [4.6, 6.0, 7.0, 7.7], "spread": [2.2, 1.8, 1.5, 1.3]}, "desorption_of_its_by_product": "at once", "log10_chance_that_a_colliding_molecule_reacts_before_it_leaves": {"r²SCAN+rVV10": [-21.9, -18.1, -15.5, -13.6], "rev-vdW-DF2": [-22.5, -18.6, -15.9, -13.9], "optB88-vdW": [-23.3, -19.2, -16.4, -14.4], "HSE06-D3(BJ)": [-23.8, -19.6, -16.8, -14.7], "ωB97M-V": [-27.1, -22.3, -19.0, -16.6], "spread": [5.2, 4.2, 3.5, 3.0]}, "log10_rate_per_site_per_second": {"r²SCAN+rVV10": [-16.7, -12.9, -10.3, -8.4], "rev-vdW-DF2": [-17.3, -13.4, -10.7, -8.8], "optB88-vdW": [-18.0, -14.0, -11.2, -9.2], "HSE06-D3(BJ)": [-18.6, -14.4, -11.6, -9.5], "ωB97M-V": [-21.9, -17.1, -13.8, -11.5], "spread": [5.2, 4.2, 3.5, 3.1]}}]}, "notes_on_the_results": {"doubts": ["No bound state of the whole molecule was found."]}, "run_times": ["r²SCAN+rVV10 relaxation, with the learned potential PET-MAD choosing the steps, 6 runs (203 to 218 atoms): 70 to 250 s each on 16 vCPUs (AMD EPYC).", "r²SCAN+rVV10 single point, with a search for lower electronic states, 9 runs (203 to 218 atoms): 249 to 365 s each on 16 vCPUs (AMD EPYC, Intel Xeon).", "r²SCAN+rVV10 relaxation of a molecule in the DFT code, with the learned potential PET-MAD choosing the steps, 2 runs (2 to 15 atoms): 13 to 42 s each on 8 vCPUs (AMD EPYC).", "r²SCAN+rVV10 single point of a molecule in the DFT code, with a search for lower electronic states, 2 runs (2 to 15 atoms): 18 to 52 s each on 8 vCPUs (AMD EPYC).", "search for the step's paths with the learned potential PET-MAD and D3(BJ) (218 atoms): 3,339 s on 32 vCPUs (AMD EPYC).", "r²SCAN+rVV10 search for saddles and their ends in the DFT code, with the learned potential PET-MAD choosing the steps (218 atoms): 2,728 s on 16 vCPUs (AMD EPYC).", "anneals by molecular dynamics, and relaxations with a learned potential, and not DFT (203 atoms): 61 s on one shared H100.", "rev-vdW-DF2 single point of a molecule in the DFT code, with a search for lower electronic states, 2 runs (2 to 15 atoms): 10 to 35 s each on 8 vCPUs (AMD EPYC, Intel Xeon).", "optB88-vdW single point of a molecule in the DFT code, with a search for lower electronic states, 2 runs (2 to 15 atoms): 10 to 44 s each on 8 vCPUs (AMD EPYC).", "HSE06-D3(BJ) single point of a molecule in the DFT code, with a search for lower electronic states, 2 runs (2 to 15 atoms): 9 to 43 s each on 8 vCPUs (AMD EPYC, Intel Xeon).", "ωB97M-V single point of a molecule in the DFT code, with a search for lower electronic states, 2 runs (2 to 15 atoms): 25 to 117 s each on 8 vCPUs (AMD EPYC).", "rev-vdW-DF2 single point, with a search for lower electronic states (216 atoms): 139 s on 16 vCPUs (AMD EPYC).", "optB88-vdW single point, with a search for lower electronic states (216 atoms): 133 s on 16 vCPUs (AMD EPYC).", "HSE06-D3(BJ) single point, with a search for lower electronic states (216 atoms): 33 s on one H200.", "ωB97M-V single point, with a search for lower electronic states (216 atoms): 65 s on one H200.", "rev-vdW-DF2 single points on 4 structures in the DFT code, with a search for lower electronic states (218 atoms): 542 s on 16 vCPUs (AMD EPYC).", "optB88-vdW single points on 4 structures in the DFT code, with a search for lower electronic states (218 atoms): 546 s on 16 vCPUs (AMD EPYC).", "HSE06-D3(BJ) single points on 4 structures in the DFT code, with a search for lower electronic states (218 atoms): 101 s on one H200.", "ωB97M-V single points on 4 structures in the DFT code, with a search for lower electronic states (218 atoms): 272 s on one H200.", "r²SCAN+rVV10 force constants by finite differences in the DFT code, 6 runs (203 to 218 atoms): 147 to 2,109 s each on 16 vCPUs (AMD EPYC, Intel Xeon).", "r²SCAN+rVV10 force constants by finite differences in the DFT code, 2 runs (2 to 15 atoms): 25 to 638 s each on 8 vCPUs (AMD EPYC)."]}